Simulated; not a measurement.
{"property": "how strain changes a point defect's energies", "host": "orthorhombic NiSi", "formula": "NiSi", "defect": "Ir on a site of Ni", "symbol": "Ir_Ni", "method": "Plane-wave PAW DFT, in a supercell of 96 sites with 4×4×4 k-points, Methfessel–Paxton smearing of 0.2 eV and the defect's own symmetry, at 0 K and without vibrations, dispersion or spin–orbit coupling. It started on that site and was rattled and relaxed, and no other site was searched. PBEsol relaxed the atoms to 0.005 eV/Å without strain, and to 0.01 at each strain of the series. r²SCAN and RPBE each moved the atoms again, without strain. Each method has its own lattice and elastic constants, and its cutoff's middle is 390 eV in PBEsol, 570 eV in r²SCAN and 390 eV in RPBE. Each relaxed cell was searched for lower electronic states of that symmetry. A strained one starts from the unstrained structure and magnetic order, so another form may come lower under strain. Dipoles come from the stress less the perfect supercell's, averaged over the defect's own symmetry.", "known_error": "On about 4×4×4 k-points the main method (PBEsol, or RPBE in Fe, Co and Ni) missed 63 measured volumes of solutes and vacancies in elemental metals by just over 25% of their mean size on average, with every clear sign right, which narrowly fails a mark that was set beforehand. It was worst in iron and for both vacancies that were checked, whose contractions came out about twice the measured ones. No compound was checked. The series' departures from straight lines depend on the k-mesh, and are unsure.", "definitions": "Strain and stress are positive in tension. The conventional cell's a lies along x and its b in the plane of x and y, and tensors are listed as xx, yy, zz, yz, xz and xy. The elastic dipole is minus the formation energy's slope in the strain, with the atoms' chemical potentials fixed. The relaxation volume is that energy's slope in the pressure, where 1 Å³ is 6.24 meV/GPa. It's the crystal's change of volume at a fixed number of sites. An atom's listed neighbours are only its nearest, and may leave out bonds that are over about a tenth longer. Under biaxial strain the crystal is a film on the named plane with a free face, and under uniaxial stress a bar along the named direction with free sides, both by linear elasticity.", "notes": ["In this host the slopes under biaxial strain or uniaxial stress depend on the k-mesh, and are rough. In four repeats on a finer k-mesh in this host, a slope under biaxial strain or uniaxial stress moved by 12 to 43% of its record's largest."], "host_crystal": {"space_group": "Pnma", "a_b_c_Å": {"PBEsol": [5.099, 3.359, 5.511], "r²SCAN": [5.111, 3.345, 5.568], "RPBE": [5.213, 3.378, 5.667]}, "volume_per_atom_Å3": {"PBEsol": 11.8, "r²SCAN": 11.9, "RPBE": 12.48}, "bulk_modulus_GPa": {"PBEsol": 182, "r²SCAN": 179, "RPBE": 156}, "elastic_constants_in_PBEsol_GPa": {"C11": 294, "C12": 178, "C13": 100, "C22": 244, "C23": 165, "C33": 246, "C44": 119, "C55": 142, "C66": 141}}, "structure_in_PBEsol": {"point_group_within_0.04_Å": "m", "in_words": "One Ir has 6 Si at 2.33 to 2.44 Å, and lies on a site of Ni, which in the perfect crystal has 6 neighbours at a mean 2.33 Å.", "nearest_atoms_Å": ["Ir 0.00 0.00 0.00", "Si -1.72 0.00 -1.58", "Si -0.95 -1.74 1.28", "Si -0.95 1.74 1.28", "Si 0.89 0.00 2.26", "Si 1.64 1.70 -0.60", "Si 1.64 -1.70 -0.60"]}, "Bader_charges_and_volumes_in_PBEsol": "Ir -1.77 e and 19.6 Å³; the perfect host's Ni -0.57 e and 12.2 Å³; the perfect host's Si +0.57 e and 11.4 Å³", "elastic_dipole_eV": {"PBEsol": [6.4, 5.8, 7.6, 0.0, -0.3, 0.0], "r²SCAN": [6.5, 5.8, 7.7, 0.0, -0.2, 0.0], "RPBE": [5.2, 4.5, 6.5, 0.0, -0.1, 0.0]}, "relaxation_volume_Å3": {"PBEsol": 6.1, "r²SCAN": 6.2, "RPBE": 5.8}, "slopes_of_the_formation_energy": {"meV_per_%_of_biaxial_strain": {"(0 0 1)": {"PBEsol": -40, "r²SCAN": -47, "RPBE": -33}}, "meV_per_%_of_strain_under_uniaxial_stress": {"[1 0 0]": {"PBEsol": -27, "r²SCAN": -27, "RPBE": -23}}}, "agreement_of_the_methods": "Each of the defect's volumes and slopes has 3 methods. Of the 3 that aren't close to zero, they agree on every sign, and their range is a median 17% of the largest size.", "series_in_PBEsol": {"hydrostatic_pressure": {"volume_change_%": [-1.5, 0.0, 1.5], "pressure_GPa": [2.82, 0.0, -2.63], "defect": {"change_in_formation_energy_meV": [108, 0, -100], "mean_distance_from_Ir_to_its_6_nearest_Si_Å": [2.384, 2.393, 2.401]}}, "biaxial_strain_on_(0 0 1)": {"strain_%": [-2.0, -1.0, 0.0, 1.0, 2.0], "stress_GPa": [-6.68, -3.2, 0.0, 2.91, 5.59], "volume_change_per_unit_strain": 0.92, "defect": {"change_in_formation_energy_meV": [89, 42, 0, -40, -76], "mean_distance_from_Ir_to_its_6_nearest_Si_Å": [2.38, 2.386, 2.393, 2.4, 2.407]}}, "uniaxial_stress_along_[1 0 0]": {"strain_%": [-1.0, 0.0, 1.0], "stress_GPa": [-1.74, 0.0, 1.46], "volume_change_per_unit_strain": 0.32, "defect": {"change_in_formation_energy_meV": [30, 0, -26], "mean_distance_from_Ir_to_its_6_nearest_Si_Å": [2.391, 2.393, 2.394]}}}, "run_times": ["PBEsol relaxation, in the DFT code (96 atoms): 16 s on 32 vCPUs (AMD EPYC).", "PBEsol relaxation and search for lower states of the perfect supercell, in the DFT code (96 atoms): 40 s on 32 vCPUs (AMD EPYC).", "PBEsol relaxation and search for lower states, in the DFT code (96 atoms): 284 s on 32 vCPUs (Intel Xeon).", "PBEsol relaxations and searches for lower states under strain of the perfect supercell, in the DFT code, 3 runs (96 atoms): 86 to 167 s each on 32 vCPUs (AMD EPYC).", "PBEsol relaxations and searches for lower states under strain, in the DFT code, 3 runs (96 atoms): 337 to 730 s each on 32 vCPUs (AMD EPYC, Intel Xeon).", "r²SCAN relaxation and search for lower states of the perfect supercell, in the DFT code (96 atoms): 93 s on 32 vCPUs (AMD EPYC).", "r²SCAN relaxation and search for lower states, in the DFT code (96 atoms): 1,257 s on 32 vCPUs (Intel Xeon).", "RPBE relaxation and search for lower states of the perfect supercell, in the DFT code (96 atoms): 44 s on 32 vCPUs (AMD EPYC).", "RPBE relaxation and search for lower states, in the DFT code (96 atoms): 212 s on 32 vCPUs (Intel Xeon)."]}